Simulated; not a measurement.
{"formula": "La4C5Cl2", "space_group": "C2/m", "property": "Bader charges", "method": {"name": "r²SCAN, with Bader's analysis of the density", "program": "our DFT code", "known_error": "In our tests on over 100 crystals, our DFT code's and VASP's mean charges of an element differed by 0.01 e in the median, and by about 0.3 e at most, in perchlorates, where our DFT code's match a calculation with all the electrons."}, "notes": ["Sites are numbered by element in the order of the structure's list, and are given only where an element's atoms differ by 0.05 e or more.", "A Bader charge is not an oxidation state: in a salt it's usually smaller, and in an alloy it also counts how the atoms share the space.", "Our own script averages the atoms' charges, and gives any maximum of the density on a bond between two like atoms of a non-metal or metalloid to those atoms.", "Electrons between the atoms, as in an electride, count as an atom's unless the density has a maximum there."], "structure": {"cell": {"a": 22.641, "b": 3.959, "c": 10.251, "beta": 95.46}, "sites": [["La", "4i", 0.0463, 0, 0.1482], ["La", "4i", 0.1754, 0, 0.5248], ["La", "4i", 0.2752, 0, 0.8333], ["La", "4i", 0.3824, 0, 0.1459], ["C", "4i", 0.1446, 0, 0.0457], ["C", "4i", 0.1899, 0, 0.976], ["C", "4i", 0.2514, 0, 0.3691], ["C", "4i", 0.2964, 0, 0.2958], ["C", "4i", 0.476, 0, 0.0335], ["Cl", "4i", 0.0574, 0, 0.6656], ["Cl", "4i", 0.3957, 0, 0.6531]], "relaxed_in": "r²SCAN", "starting_structure": "a calculated one from the Materials Project"}, "values": {"mean_charges_e": {"La": 1.74, "C": -1.06, "Cl": -0.83}, "charges_of_unlike_sites_e": {"La1": 1.72, "La2": 1.73, "La3": 1.74, "La4": 1.78, "C1": -1.0, "C2": -0.97, "C3": -1.11, "C4": -1.07, "C5": -1.17}, "mean_basin_volumes_Å3": {"La": 21.7, "C": 15.3, "Cl": 31.9}}, "ground_state": {"method": "r²SCAN", "program": "our DFT code", "energy_above_hull_meV_per_atom": 13, "magnetic_order": "none"}, "run_times": {"this_property": ["Our DFT code, r²SCAN single point with Bader charges (22 atoms, 240 k-points): 22 s on 16 vCPUs (AMD EPYC)."]}}